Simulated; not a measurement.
{"formula": "CuInP2Se6", "space_group": "P-31c", "property": "electronic permittivity and Born charges", "method": {"name": "HSE06 perturbation theory, with the ions held, on the structure from r²SCAN+rVV10", "program": "dft", "known_error": "In our tests of HSE06 on 19 crystals without moments, the electronic permittivity was typically 2% from the measured one, and at worst 35% too low."}, "notes": ["The remaining notes are on the crystal's structure and ground state.", "A real form can lie above another if it is made at high pressure or temperature. DFT can also misrank two forms, as r²SCAN puts rutile above anatase, and hcp Co above bcc.", "r²SCAN+rVV10 puts Cu's and Ag's filled d levels too high, so such a compound's gap is typically 0.6 to 1.1 eV too narrow, and can close."], "caution": "Some of these results are doubtful; see the notes after them.", "structure": {"cell": {"a": 6.369, "c": 13.322}, "sites": [["Cu", "2c", "1/3", "2/3", 0.25], ["In", "2a", 0, 0, 0.25], ["P", "4f", "1/3", "2/3", 0.6657], ["Se", "12i", 0.0064, 0.3474, 0.1225]], "relaxed_in": "r²SCAN+rVV10", "starting_structure": "a calculated one from the Materials Project"}, "values": {"electronic_permittivity": null, "refractive_index": null, "principal_refractive_indices": null, "birefringence": null, "reflectance_below_the_gap": null, "electronic_polarisability_Å3_per_formula_unit": null, "electronic_permittivity_tensor": null, "born_charges_e": null}, "ground_state": {"method": "r²SCAN+rVV10", "program": "dft", "energy_above_hull_meV_per_atom": 13, "magnetic_order": "none"}, "notes_on_the_results": {"notes": ["The numbers that follow are only as calculated, and are too unsure to count as results. The response to a field didn't converge with the k-points of our usual mesh, and no finer one was run.", "Electronic permittivity ε∞, with the ions held: 8.76 in the plane of a and b and 5.49 along c, with a mean of 7.67. Well below the gap and above the vibrations, the mean gives a refractive index of 2.770, and the birefringence is 0.616, with the lower index for a field along c.", "Born charges in e, as means over directions: Cu +1.37 (principal values +0.81, +1.65 and +1.65), In +3.65 (principal values +2.11, +4.42 and +4.42), P +1.75 (principal values +0.33, +2.46 and +2.46), Se −1.42 (principal values −2.34, −1.36 and −0.55).", "Where the gap without exact exchange is narrow or closed, as it is here, HSE06's electronic permittivity can be far off.", "The structure's stability wasn't tested in HSE06. In r²SCAN+rVV10 a vibration at Γ is imaginary, at 25i cm⁻¹.", "The remaining notes are on the crystal's structure and ground state.", "The crystal lies 13 meV per atom above another structure of this formula, one from our own calculations in space group P31c."]}, "run_times": {"this_property": ["HSE06 single point (20 atoms, 32 k-points): 24 s on 16 vCPUs (AMD EPYC).", "HSE06 DFPT permittivity and Born charges with their ground state (20 atoms, 32 k-points): 28 min on 32 vCPUs (Intel Xeon).", "Together these used 15 vCPU-hours."]}}